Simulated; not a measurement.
{"formula": "P2Se", "space_group": "C2/m", "property": "refractive index and optical absorption", "method": {"name": "r²SCAN+rVV10 by independent particles, moved to HSE06's gap, without excitons, local fields, phonons or spin–orbit coupling", "program": "dft", "known_error": "In our tests on 54 crystals with direct gaps over 1.2 eV, it missed the refractive index measured below the gap by 3% on average, while Abbe numbers were about a quarter too high, and absorption near the edge was often only half the measured."}, "notes": ["Local fields would lower the index and the absorption most for light polarised perpendicular to its chains.", "The onsets share the error of HSE06's gap. In our tests on 150 semiconductors to which it gave 1 to 4 eV, HSE06 missed the measured gap by 0.3 eV on average, and was up to about 1 eV too narrow in ionic ones.", "Coordinates of k are in the reciprocal axes of the conventional cell."], "caution": "Some of these results are doubtful; see the notes after them.", "structure": {"cell": {"a": 10.703, "b": 3.313, "c": 8.697, "beta": 95.6}, "sites": [["P", "4i", 0.0939, 0, 0.1853], ["P", "4i", 0.2795, 0, 0.0848], ["Se", "4i", 0.3602, 0, 0.6351]], "relaxed_in": "r²SCAN+rVV10", "starting_structure": "a calculated one from the Alexandria database"}, "values": {"refractive_index_at_long_wavelengths": 2.83, "electronic_permittivity": 7.99, "refractive_index_at_589_nm": 3.22, "refractive_index_at_589_nm_by_polarisation": {"at 25° from a": 2.82, "at 19° from c": 3.37, "along b": 3.43}, "birefringence_at_long_wavelengths": 0.57, "birefringence_at_589_nm": 0.617, "abbe_number": null, "onset_of_direct_absorption_at_1_per_μm_eV": 1.98, "onset_above_band_gap_eV": 0.9, "onset_of_direct_absorption_at_10_per_μm_eV": 2.41, "direct_absorption_at_589_nm_per_μm": 1.3, "efficiency_of_an_ideal_solar_cell_0.5_μm_thick_by_direct_absorption_percent": 19.6}, "ground_state": {"method": "r²SCAN+rVV10", "program": "dft", "energy_above_hull_meV_per_atom": 91, "magnetic_order": "none"}, "notes_on_the_results": {"notes": ["Every transition is moved up by 0.47 eV, which makes the least direct gap 1.22 eV, as in HSE06. The band gap in HSE06 is 1.08 eV, and without phonons nothing is absorbed between the two.", "The transition across r²SCAN+rVV10's least direct gap, at the zone-boundary point k = (1, 0, −0.5), is weak: its Kane energy 2|p|²/m is 0.50 eV, as a mean over polarisations. The first transition at that point whose mean Kane energy is 1 eV or more lies 2.43 eV higher.", "Direct absorption that is under 1 per μm, but can still matter in a thick piece, begins at the least direct gap of 1.22 eV.", "Some polarisation reaches 1 per μm at 1.22 eV, and at 2.30 eV all of them do, a spread of 1.08 eV. The first polarisation lies at 39° from a and the last along b, 90° apart. In between, the strongest absorption falls back to 1.9 per μm, at 1.92 eV.", "Up to 8 eV, the mean ε₂, smoothed by 0.1 eV, has a peak of 13 at 5.4 eV.", "Light of 589 nm lies above the direct gap, so the index there is the real part of a complex one, which we haven't tested and which can change fast with the wavelength. The mean index rises by 0.2402 from 656 to 486 nm, for an Abbe number of 9.3, which doesn't count, since the crystal absorbs at or near those wavelengths.", "Sunlight (AM1.5G) offers 44.6 mA/cm² above the band gap of 1.08 eV, of which a film 500 nm thick on a mirror, with no reflection at its front, absorbs 27.6 by direct transitions. With only the radiative loss of a perfect absorber with that gap, a film's efficiency would be 19.6%.", "The remaining notes are on the crystal's structure and ground state.", "The crystal's relaxation began in space group P-1 with 6 atoms in the primitive cell, and ended within 0.03 Å of the higher symmetry of space group C2/m.", "At its size, the gap in r²SCAN+rVV10 is typically 20 to 40% too narrow, by our tests, and can be under half the real one."]}, "run_times": {"this_property": ["HSE06 single point with band energies (6 atoms, 120 k-points, bands at 7 k-points): 21 s on 16 vCPUs (Intel Xeon).", "r²SCAN+rVV10 single point with independent-particle optics (6 atoms, 216 k-points, 108-point k-mesh for the optics, 55 bands, k·p interpolation between the k-points): 56 s on 4 vCPUs (Intel Xeon).", "r²SCAN+rVV10 single point with independent-particle optics (6 atoms, 216 k-points, 1 k-point for the optics, 10 empty bands): 42 s on 4 vCPUs (Intel Xeon).", "Together these used 12 vCPU-minutes."]}}